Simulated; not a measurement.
{"formula": "Pt13Zn3", "space_group": "Amm2", "property": "plasma frequency and Fermi velocity", "method": {"name": "r²SCAN", "program": "The DFT code and BoltzTraP2 26.3.1", "known_error": "In our tests on 28 metals, its plasma frequencies missed the measured ones by 13% in the median and were mostly too high, most of all in the magnets Fe and FeSn, at 1.7 and 2.6 times the measured."}, "notes": ["BoltzTraP2 interpolated the bands from 15004 irreducible k-points. The sums over the Fermi surface are at 300 K, without spin–orbit coupling. The plasma frequency is Drude's, unscreened. All electrons are taken to have one mean free path λ, which isn't calculated. Correlations that make electrons heavier are left out."], "values": {"plasma_frequency_eV": 4.25, "rms_fermi_velocity_1e5_m_per_s": 3.31, "resistivity_times_mean_free_path_1e-16_ohm_m2": 10.3, "lowest_plasma_frequency_eV": 4.21, "highest_plasma_frequency_eV": 4.3, "resistivity_times_mean_free_path_along_best_axis_1e-16_ohm_m2": 9.94, "resistivity_times_mean_free_path_along_worst_axis_1e-16_ohm_m2": 10.8}, "structure": {"cell": {"a": 7.874, "b": 7.76, "c": 7.829}, "sites": [["Pt", "2a", 0, 0, 0], ["Pt", "2a", 0, 0, 0.4976], ["Pt", "2b", 0.5, 0, 0.5004], ["Pt", "4c", 0.2557, 0, 0.7514], ["Pt", "4d", 0, 0.2507, 0.7496], ["Pt", "4e", 0.5, 0.2349, 0.2435], ["Pt", "8f", 0.2535, 0.2471, 0.0006], ["Zn", "2b", 0.5, 0, 0.9868], ["Zn", "4c", 0.2437, 0, 0.2539]], "relaxed_in": "r²SCAN", "starting_structure": "a calculated one from the Alexandria database"}, "ground_state": {"method": "r²SCAN", "program": "dft", "energy_above_hull_meV_per_atom": 31, "magnetic_order": "none"}, "notes_on_the_results": {"notes": ["The plasma frequency is 4.30 eV along c, 4.23 along b and 4.21 along a, with a root mean square of 4.25. On their own k-mesh, these sums have 0.94 states per eV and atom at the Fermi level.", "The resistivity times λ is 9.94 × 10⁻¹⁶ Ω m² along a, 10.3 along c and 10.8 along b, with a harmonic mean of 10.3."]}, "run_times": {"this_property": ["r²SCAN single point with band energies, 48 runs (16 atoms, 192 k-points): from 12 s (bands at 62 k-points) to 5.0 min (bands at 656 k-points) on 16 vCPUs, summing to 1.7 h.", "BoltzTraP2, band interpolation and Boltzmann transport, 5 runs (16 atoms, 13 bands): from 5 s (62 irreducible k-points) to 41 s (2,618 irreducible k-points) on 4 vCPUs (Intel Xeon), summing to 71 s.", "BoltzTraP2, band interpolation and Boltzmann transport, 2 runs (16 atoms, 13 bands): 2.9 min (7,212 irreducible k-points) and 14 min (15,004 irreducible k-points) on 32 vCPUs (AMD EPYC).", "Together these used 36 vCPU-hours."]}}